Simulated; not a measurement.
{"formula": "Mg4SnSi", "space_group": "P4/mmm", "property": "band gap under pressure", "method": {"name": "r²SCAN, from cells of slightly less and more volume with the shape and atoms relaxed, at 0 K", "program": "dft", "known_error": "In our tests of r²SCAN on nine mostly stiff crystals without moments, the gap's dE/d ln V was on average 1.0 eV from the measured one and its dE/dP 7 meV per GPa, though a soft crystal's error per GPa can be many times that."}, "notes": ["The remaining notes are on the crystal's structure and ground state.", "The ground state's two gaps alone don't show whether spin–orbit coupling has inverted the bands."], "caution": "Some of these results are doubtful; see the notes after them.", "structure": {"cell": {"a": 4.624, "c": 6.581}, "sites": [["Mg", "4i", 0, 0.5, 0.2607], ["Sn", "1a", 0, 0, 0], ["Si", "1d", 0.5, 0.5, 0.5]], "relaxed_in": "r²SCAN", "starting_structure": "a calculated one from the Alexandria database"}, "values": {"gap_slope_with_pressure_meV_per_GPa": -26.5, "gap_slope_with_log_volume_eV": 1.37, "least_direct_gap_slope_with_log_volume_eV": 0.83, "hydrostatic_bulk_modulus_GPa": 51.5}, "ground_state": {"method": "r²SCAN", "program": "dft", "energy_above_hull_meV_per_atom": 20, "band_gap_eV": 0.18, "band_gap_with_spin_orbit_eV": 0.08, "magnetic_order": "none"}, "notes_on_the_results": {"notes": ["With 1% less and more volume (steps of 0.01 in ln V), and the shape and atoms relaxed, the pressure changes by +0.53 and −0.50 GPa, which is a bulk modulus of 51.5 GPa. Each 1% of volume changes a by 0.34% and c by 0.32%.", "The r²SCAN gap changes by −14 meV when squeezed and by +14 meV when stretched, so dE/d ln V is 1.37 eV and dE/dP is −26.5 meV per GPa.", "The least direct gap changes by −8 meV when squeezed and by +8 meV when stretched, so its dE/d ln V is 0.83 eV and its dE/dP is −16.1 meV per GPa.", "A slope of under 1 eV in the volume is within the method's error, so even its sign is unsure.", "Spin–orbit coupling more than halves the gap in r²SCAN, so these values, which leave it out, may be far off.", "The remaining notes are on the crystal's structure and ground state.", "In r²SCAN, a gap as narrow as this crystal's is often half the real one, or less."]}, "run_times": {"this_property": ["r²SCAN relaxation in a fixed cell, 5 runs (6 atoms, 256 k-points): from 12 s (1 step) to 18 s (3 steps) on 4 vCPUs (Intel Xeon), summing to 72 s.", "r²SCAN single point with band energies, 2 runs (6 atoms, 150 k-points, bands at 90 k-points): 11 s each on 4 vCPUs (Intel Xeon).", "Together these used 6.3 vCPU-minutes."]}}